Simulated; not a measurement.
{"formula": "SrCoO3", "space_group": "Pna2_1", "property": "lattice thermal conductivity", "of": {"temperature_K": 600}, "method": {"name": "the phonons' Boltzmann equation with three-phonon, four-phonon and isotope scattering but none by spins, and wave-like tunnelling between branches, on forces from r²SCAN+U", "program": "The DFT code, phono3py 4.13 and FourPhonon 1.3, with our own scripts for the force constants", "known_error": "Our test against measurement left out runs that failed such a check."}, "notes": ["The crystal is taken as perfectly ordered, and any mixing of its elements on one kind of site, as in a solid solution, would usually lower the conductivity, and greatly if their masses differ widely.", "The forces are those of the antiferromagnetic state that was calculated, at 0 K. Heat that the spins carry is left out, and so is their scattering of phonons. That scattering would lower the lattice's part, above all where the spins are disordered. In our test at 300 K, MnF₂, MnO and MnTe, and NiO and Fe₂O₃ with a U, came out at 0.7 to 1.4 times their measured conductivities, but Cr₂O₃ at 3.4 times.", "Wavevectors q are in the reciprocal axes of the conventional cell.", "The remaining notes are on the crystal's structure and ground state.", "In our tests on oxides, the gap in r²SCAN with a U missed measured ones by 0.5 eV on average, and was about as often too wide as too narrow.", "r²SCAN+U can choose the wrong magnetic order, or give one to a crystal that really has none.", "With a U, an order of the d orbitals can distort a crystal far more than it really does."], "caution": "Some of these results are doubtful; see the notes after them.", "structure": {"cell": {"a": 4.849, "b": 9.239, "c": 5.43}, "sites": [["Sr", "4a", 0.2473, 0.085, 0], ["Co", "4a", 0.098, 0.7496, 0.0015], ["O", "4a", 0.1399, 0.3273, 0.2744], ["O", "4a", 0.1477, 0.0957, 0.5021], ["O", "4a", 0.159, 0.3273, 0.7287]], "relaxed_in": "r²SCAN+U (U = 2.3 eV on Co)", "starting_structure": "a guess, made by putting other elements into another crystal's structure, and relaxing or resizing it with learned potentials"}, "values": {"conductivity_W_per_m_K": null}, "ground_state": {"method": "r²SCAN+U", "program": "dft", "energy_above_hull_meV_per_atom": 1, "magnetic_order": "antiferromagnetic", "kind_of_order_is_decided_in_this_method": false}, "notes_on_the_results": {"notes": ["Those differ slightly, which adds to the error of any difference between the runs, and can by itself fail a check.", "The conductivity isn't settled, since the fitted force constants miss the harmonic forces by 48.0%, where the limit is 5%. That is a failure of the fit, which in a magnet or a metal can come of the electrons changing their state as the atoms move.", "The fitted force constants miss the cubic forces by 35.8%, where the limit is 25%. That is a failure of the fit, which in a magnet or a metal can come of the electrons changing their state as the atoms move. Its phonons' widths are on average 46.5% of their frequencies, counting none as over 100%, where we trust this perturbation theory only up to 8%. Without four-phonon scattering, whose calculated rates are unsure once they are so high, the mean width would be 17.8%. The solution itself came to 0.71 W/(m K), as a mean over directions. That and the figures below may be far off, and count as no values. In our tests, crystals that were too anharmonic mostly came out at 0.4 to 0.9 times their measured conductivities, but CuI at 4 times. The force constants were fitted to the forces in 36 randomly displaced supercells, with Born charges found by perturbation theory with PBEsol+U, on the crystal as relaxed in that, with a U of 3.32 eV on Co.", "By direction, the solution came to 1.20 W/(m K) along a, 0.45 along b and 0.47 along c.", "The heat capacity is 3.18 MJ/(m³ K). In displacements as large as classical thermal motion's, the cubic forces are 23% of the harmonic ones. The strongest bonds set that figure, which says little of a loosely held atom. Over all the modes, most of which carry little heat, the phonons' widths are on average 46.5% of their frequencies, and would be 17.8% without four-phonon scattering. Four-phonon collisions make 68% of the scattering of those that carry the heat.", "Half of the heat is carried by phonons below 289 cm⁻¹, and nine tenths below 598, in a spectrum that reaches 682 and whose widest gap runs from 455 to 512. Half is carried by free paths of over 0.26 nm, in modes that hold 11% of the heat capacity. Half is carried by phonons that are faster than 3.5 km/s, and half by those that live longer than 0.08 ps. These medians follow whichever modes still carry the heat, so more scattering can raise them. Those figures are of the mean over directions. In the worst one, half of the heat is carried by modes that hold 0.98% of the heat capacity, and the carriers' velocities have a median component that way of 0.83 km/s, and their lifetimes a median of 0.19 ps. In the best, those are 8.4%, 3.6 km/s and 0.08 ps.", "By frequency, 21% of the heat is carried below 200 cm⁻¹, and from there, in steps of 100 cm⁻¹, the shares are 35, 18, 2, 15 and 10%. By branch, counted from the lowest at each wavevector, the first 6 carry 0, 0, 0, 0, 0 and 0%, and the other 54 together 99%.", "These are the 8 modes with the largest shares of the heat on this mesh of 315 wavevectors, each with its number of equivalent wavevectors, its frequency, speed and lifetime, and their joint share: branch 27 at q = (4/9, 1/5, 1/7), ×8, 275 cm⁻¹, 4.7 km/s, 0.15 ps, 0.6%; branch 28 at q = (4/9, 2/5, 1/7), ×8, 277 cm⁻¹, 4.6 km/s, 0.15 ps, 0.6%; branch 27 at q = (4/9, 2/5, 1/7), ×8, 276 cm⁻¹, 4.7 km/s, 0.12 ps, 0.5%; branch 17 at q = (1/3, 2/5, 2/7), ×8, 188 cm⁻¹, 6.1 km/s, 0.07 ps, 0.5%; branch 26 at q = (4/9, 2/5, 2/7), ×8, 237 cm⁻¹, 5.6 km/s, 0.08 ps, 0.5%; branch 26 at q = (4/9, 2/5, 1/7), ×8, 239 cm⁻¹, 5.5 km/s, 0.08 ps, 0.5%; branch 25 at q = (4/9, 2/5, 3/7), ×8, 235 cm⁻¹, 5.6 km/s, 0.08 ps, 0.5%; branch 18 at q = (1/3, 1/5, 3/7), ×8, 188 cm⁻¹, 6.2 km/s, 0.06 ps, 0.5%. The modes nearest Γ also stand for the longer waves that the mesh misses, so their shares, and those of the lowest frequencies, depend on the mesh. The four-phonon rates are sampled at random, so the lifetime and share of a mode that is scattered mostly that way can be far off.", "It would be 128% higher without four-phonon scattering, the same with one isotope of each element, and the same by relaxation times, which treat every collision as resisting the flow. Tunnelling between modes gives 65% of it, or 0.46 W/(m K), which is left out of the shares of the heat above. In grains of 100 nm, whose walls scatter every phonon, it is 0.71 W/(m K), or 100% as much. That includes 0.46 W/(m K) of tunnelling, which was calculated again with the walls' scattering added to the modes' widths. Of the heat in those grains, tunnelling aside, half is carried below 289 cm⁻¹ and nine tenths below 598, and the lowest three branches carry 1%. With tunnelling, the conductivity within such a grain is 1.20 W/(m K) along a, 0.45 along b and 0.47 along c. Tunnelling isn't calculated again for the mean values without four-phonon scattering and with one isotope of each element, but is held at 0.46 W/(m K).", "By the fitted force constants, the lowest optical mode at Γ is 38 cm⁻¹, moving the atoms mostly along a, with 98% of its kinetic energy on Sr; and the lowest mode of the waves that double the cell, at q = (0, 1/2, 0), is 37 cm⁻¹, moving the atoms mostly along a, with 97% of its kinetic energy on Sr. Under 40 cm⁻¹ the fit can be off by tens of cm⁻¹, and can hide a weak instability. A mode can be low because its atoms are heavy, so these shares needn't show which atom is held most loosely.", "At 600 K its phonons are strongly damped. Heat then also shifts their frequencies, which is left out, and can change the value by a third or more.", "A separate calculation of its harmonic spectrum, by frozen waves, found no imaginary mode at its own wavevectors.", "The remaining notes are on the crystal's structure and ground state.", "The crystal's structure is within 0.1 Å of space group Pnma.", "The crystal's relaxation began in space group Pnma with 20 atoms in the primitive cell, and didn't keep that symmetry.", "The pattern of the opposed spins is in doubt, since the order that was lowest in rougher runs seems to lack a change of structure by which the ground state gained."]}, "run_times": {"this_property": ["Drawing of randomly displaced supercells: 2 s on 4 vCPUs (AMD EPYC).", "r²SCAN+U single point, 38 runs (spin-polarised): from 2.2 min (120 atoms, 3 k-points) to 44 min (200 atoms, 9 k-points) on 16 vCPUs (AMD EPYC), summing to 8.8 h.", "r²SCAN+U single point, with its SCF unconverged, 2 runs (spin-polarised): 29 min (160 atoms, 4 k-points) and 32 min (120 atoms, 2×2×2 k-mesh) on 16 vCPUs (AMD EPYC).", "r²SCAN+U single point, 2 runs (spin-polarised): 86 min (160 atoms, 4 k-points) and 1.9 h (120 atoms, 2×2×2 k-mesh) on 32 vCPUs (Intel Xeon).", "PBEsol+U single point, 3 runs (spin-polarised): from 23 s to 32 s (both of those: 40 atoms, 24 k-points) on 16 vCPUs (AMD EPYC), summing to 83 s.", "PBEsol+U search for the lowest filling of the orbitals (40 atoms, 9 k-points, spin-polarised, light settings): 15 min on 4 vCPUs (AMD EPYC).", "PBEsol+U relaxation, unconverged (40 atoms, 24 k-points, spin-polarised, 30 steps): 7.6 min on 16 vCPUs (AMD EPYC).", "PBEsol+U relaxation, 2 runs (40 atoms, spin-polarised, 2 steps): 51 s (24 k-points) and 1.7 min (96 k-points) on 16 vCPUs (AMD EPYC).", "PBEsol+U single point with band energies, 2 runs (20 atoms, 150 k-points, spin-polarised): 42 s (bands at 45 k-points) and 81 s (bands at 145 k-points) on 16 vCPUs (AMD EPYC).", "PBEsol+U DFPT permittivity and Born charges with their ground state (20 atoms, 100 k-points, 400-point k-mesh for the field's response in a reduced basis, spin-polarised): 10 min on 32 vCPUs (AMD EPYC).", "phono3py and FourPhonon, phonon Boltzmann transport with three-phonon scattering and randomly sampled four-phonon processes, after a fit of force constants to given forces (20 atoms, 315 three-phonon q-points): 7.7 min on 16 vCPUs (AMD EPYC).", "Together these used 275 vCPU-hours."]}}